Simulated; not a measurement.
{"formula": "Cs2SnF6", "space_group": "P-3m1", "property": "large polarons", "method": {"name": "r²SCAN, by Fröhlich's model and Feynman's solution of it, from the band masses, the Born charges and the vibrations at Γ", "program": "dft", "known_error": "In our tests on six simple semiconductors and halides, the electrons' coupling lay within 20% of the value that follows from measurements in five (listed by Devreese, arXiv:cond-mat/0004497) and was half of it in CuCl (whose measured phonon we took from memory), and holes, edges of d or f bands and compounds of Pb, Bi or Po weren't tested."}, "notes": ["Spin–orbit coupling is left out. Where an edge is made of the levels of Sn, other than s levels, it can change that carrier's mass severalfold, and the other values change with the mass.", "Masses are in electron masses, at the polar phonons' energy from each band edge, and α is the Fröhlich coupling. The model leaves out short-range forces, which can trap a carrier whatever its α.", "Here k is in the reciprocal vectors of the cell that is given.", "The remaining notes are on the crystal's structure and ground state.", "The gap of a halide in r²SCAN is typically 25 to 35% too narrow, by our tests."], "caution": "Some of these results are doubtful; see the notes after them.", "structure": {"cell": {"a": 6.328, "c": 4.998}, "sites": [["Cs", "2d", "1/3", "2/3", 0.3019], ["Sn", "1a", 0, 0, 0], ["F", "6i", 0.1504, 0.8496, 0.7809]], "relaxed_in": "r²SCAN", "starting_structure": "a calculated one from the Materials Project"}, "values": {"electron_frohlich_coupling": 5.66, "electron_polaron_binding_meV": null, "electron_polaron_mass_m_e": null, "hole_frohlich_coupling": 29.6, "hole_polaron_binding_meV": null, "hole_polaron_mass_m_e": null, "mean_longitudinal_polar_phonon_meV": 27}, "ground_state": {"method": "r²SCAN", "program": "dft", "energy_above_hull_meV_per_atom": 0, "magnetic_order": "none"}, "notes_on_the_results": {"notes": ["ε∞ is 2.20 and ε₀ is 6.30, and 1/ε∞ − 1/ε₀, as a mean over directions, is 0.295. The longitudinal polar modes that screen most lie between 13 and 71 meV. One mean stands for them only roughly.", "Electrons, at Γ: the conductivity mass is 0.65, and α uses ⟨√m⟩² = 0.65. Summed over the polar modes, α is 5.66, and with a mean phonon of 27 meV the length √(ħ/2mω) is 14.9 Å. The polaron is bound by 167 meV, and its mass is 3.6. The polaron's binding and mass count as no value, since so strongly coupled a carrier may well trap itself and hop, which a large polaron's model doesn't describe.", "Holes, at a point near k = (0, 0, 0.19): the conductivity mass is 19, and α uses ⟨√m⟩² = 18, over 2 bands. Summed over the polar modes, α is 29.59, and with a mean phonon of 26 meV the length √(ħ/2mω) is 2.9 Å. The polaron is bound by 2530 meV, and its mass is 330000. The bands' mixing, which is left out, would make the polaron heavier. By direction and band, the masses run from about 7.1 to 41 or more, so one mass stands for them only roughly. The polaron's binding and mass count as no value, since so strongly coupled a carrier may well trap itself and hop, which a large polaron's model doesn't describe.", "The remaining notes are on the crystal's structure and ground state.", "Learned potentials relaxed some other structures of this formula and put them higher, and DFT didn't calculate them, so one may still be lower."]}, "run_times": {"this_property": ["r²SCAN DFPT Γ-point phonons, permittivity and Born charges with their ground state (9 atoms, 80 k-points, further k-points of its own for the field's response): 11 s on 16 vCPUs (AMD EPYC).", "r²SCAN single point with band energies, 3 runs (9 atoms, 80 k-points): from 6 s (bands at 1 k-point) to 12 s (bands at 71 k-points) on 4 vCPUs (AMD EPYC), summing to 30 s.", "Together these used 4.9 vCPU-minutes."]}}